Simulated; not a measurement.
{"formula": "Y3NiIn3Sn2", "space_group": "P-62m", "property": "electric field gradients and quadrupole couplings", "method": {"name": "r²SCAN", "program": "our DFT code", "known_error": "In our tests on 74 crystals, none a known magnet or with a U, 83 quadrupole couplings lay typically 10% from the measured ones, but small ones can be far off, and in four salts with nearly degenerate d orbitals Fe's Mössbauer splittings were mostly 1.6 to 3 times too large."}, "notes": ["The gradients are for atoms at rest. Vzz is the tensor's principal value of largest size. A coupling is the size of eQVzz/h, for the isotope's tabulated quadrupole moment Q (Stone, IAEA, INDC(NDS)-0833, 2021).", "Spin–orbit coupling is left out, which can move the gradients at and beside In and Sn. In our tests it moved some heavy elements' by next to nothing, and Bi's in Bi₂Se₃ by over half.", "The gradient at Ni is less sure than the known error says. In our repeats of gradients over 0.3 × 10²¹ V/m² that passed our other checks, our DFT code's and VASP's sizes differed by over a quarter at 17 of 48 sites of Ni and 12 of 44 of Ir, against 4% of all others.", "The gradients are those of the magnetic state, whose order, uneven filling of the orbitals or slight distortion can give a site a gradient or an asymmetry that the structure's symmetry forbids. Where it makes a site's atoms differ, the largest is given. An NQR line leaves out the hyperfine field of that order, which would split it."], "caution": "Some of these results are doubtful; see the notes after them.", "structure": {"cell": {"a": 7.567, "c": 4.323}, "sites": [["Y", "3f", 0.3842, 0, 0], ["Ni", "1a", 0, 0, 0], ["In", "3g", 0.7694, 0, 0.5], ["Sn", "2d", "1/3", "2/3", 0.5]], "relaxed_in": "r²SCAN", "starting_structure": "a calculated one from the Alexandria database"}, "values": {"sites": {"Y": {"Vzz_1e21_V_per_m2": -0.45, "asymmetry": 0.62}, "Ni": {"Vzz_1e21_V_per_m2": 0.84, "asymmetry": 0.11, "isotope": "61Ni", "quadrupole_coupling_size_MHz": 3.27, "highest_NQR_line_MHz": 1.64}, "In": {"Vzz_1e21_V_per_m2": -11.1, "asymmetry": 0.42, "Vzz_axis": "along c", "isotope": "115In", "quadrupole_coupling_size_MHz": 206, "highest_NQR_line_MHz": 33.9}, "Sn": {"Vzz_1e21_V_per_m2": -15.7, "asymmetry": 0.01}}}, "ground_state": {"method": "r²SCAN", "program": "our DFT code", "energy_above_hull_meV_per_atom": 20, "magnetic_order": "antiferromagnetic"}, "notes_on_the_results": {"notes": ["By Löwdin's projections, In's p orbital along the axis of Vzz holds 0.93 electrons, and the two across it 0.69 each on average. These counts move charge from anions to cations, so they compare only between sites with like neighbours, and to about 0.03 electron. In our tests such counts followed large changes of a gradient, but not always those of about 10%.", "At Y, Ni and Sn, a coarser mesh of k-points may change the gradient by up to a quarter, or by 0.04 × 10²¹ V/m² where it is small.", "The remaining notes are on the crystal's structure and ground state.", "DFT often gives a metal weak moments that the real one lacks, so this one's may not be real."]}, "run_times": {"this_property": ["Our DFT code, r²SCAN single point with electric field gradients, 2 runs (18 atoms, spin-polarised): 69 s (210 k-points) and 2.2 min (448 k-points) on 16 vCPUs (AMD EPYC).", "Our DFT code, r²SCAN single point (18 atoms, 288 k-points, spin-polarised): 2.0 min on 16 vCPUs (AMD EPYC).", "Together these used 87 vCPU-minutes."]}}